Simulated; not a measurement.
{"formula": "Ca2InN", "space_group": "Cmcm", "property": "orbital make-up of the electronic states", "method": {"name": "r²SCAN, with Löwdin's projections of the states", "program": "our DFT code", "known_error": "In our tests on 61 crystals, our DFT code and VASP agreed within 0.05 eV on a centre and 1 point on a share nine times in ten, but another choice of orbitals often changes a share by 10 to 60% of itself, and typically moves a centre by 0.1 eV, or by 0.3 for an early metal's d and 0.7 for a metal's p."}, "notes": ["Our DFT code projects the states on free atoms' orbitals, made orthogonal by Löwdin's method, and our own script averages over energy, so counts and shares are approximate.", "A shell's centre is the mean energy of the middle 80% of its filled states, over all its element's atoms, and its marks are the means around their 10% and 90% points. Its count includes its share of the bonds, so a formally empty shell has one too.", "What a shell has below the lowest energy that is counted, as in the 2s bands of N, O and F, is left out, so its count can be short.", "Energies are from the Fermi level, and states are counted down to −12 eV, or −17 for In 5s. A shell may have gaps between its marks, so its centre is a mean and needn't be a level. Weight in a distant band can pull a mark far out, and the centre too.", "Densities of states are of both spins, and are converged to about 5%, except beside narrow peaks and in dips. Those at the Fermi level are averaged over about 0.1 eV, so beside a steep edge they take in its tail.", "The rest of the states lies in shells that aren't named, such as most elements' outer s, or in no orbital, as between the atoms. Most metals' empty p shells aren't projected on, so their neighbours' counts and shares take in part of that weight.", "The empty d shell of Ca is projected on for the shares, and not for the counts.", "The d shell of Ca is wide enough to take in part of the neighbours' states, so its weight at the Fermi level can be too high.", "These states are calculated without spin–orbit coupling, which would split In 5p."], "values": {"filled_shells": {"In 5s": {"electrons_per_atom": 1.3, "centre_eV": -5.17, "lower_mark_eV": -7.3, "upper_mark_eV": -2.2}, "In 5p": {"electrons_per_atom": 2.4, "centre_eV": -1.77, "lower_mark_eV": -5.4, "upper_mark_eV": -0.3}, "N 2p": {"electrons_per_atom": 4.9, "centre_eV": -1.3, "lower_mark_eV": -2.2, "upper_mark_eV": -0.8}}, "states_at_the_fermi_level_per_eV_per_atom": 0.28, "mean_states_per_eV_per_atom_in_ranges_from_the_fermi_level": {"−1.5 to 0 eV": 0.87, "−0.3 to 0 eV": 0.31, "0 to 0.3 eV": 0.17, "0 to 1.5 eV": 0.17}, "shares_at_the_fermi_level_percent": {"In 5p": 57, "Ca 3d": 24, "N 2p": 11, "In 5s": 3, "the rest": 5}, "states_at_the_fermi_level_per_eV_per_atom_of_its_element": {"Ca 3d": 0.13, "In 5s": 0.034, "In 5p": 0.64, "N 2p": 0.13}}, "structure": {"cell": {"a": 3.485, "b": 20.296, "c": 4.971}, "sites": [["Ca", "4c", 0, 0.1216, 0.25], ["Ca", "4c", 0, 0.281, 0.25], ["In", "4c", 0, 0.4618, 0.25], ["N", "4c", 0, 0.6995, 0.25]], "relaxed_in": "r²SCAN", "starting_structure": "a measured one from the Crystallography Open Database"}, "ground_state": {"method": "r²SCAN", "program": "our DFT code", "energy_above_hull_meV_per_atom": 0, "magnetic_order": "none"}, "notes_on_the_results": {"notes": ["Within 1.5 eV of the Fermi level the density of states, per eV and atom and averaged over about 0.1 eV, is highest (2.07) at −1.05 eV. It stays above half of that from −1.23 to −0.78 eV. Within 1.5 eV of the Fermi level it is lowest (0.14) at +1.00 eV."]}, "run_times": {"this_property": ["Our DFT code, r²SCAN single point with density of states, 2 runs (8 atoms, 700 k-points, 4,693-point k-mesh for the density of states): 18 to 44 s each on 16 vCPUs.", "Of these, the runs added for the analysis of the shells used 4.8 vCPU-minutes.", "Of these, the runs added for the analysis of the Fermi level used 12 vCPU-minutes."]}}